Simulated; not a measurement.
{"formula": "PrPS4", "space_group": "I4_1/acd", "property": "surface energy and band edges", "of": {"face": "(2 1 3)", "termination": "S (out of PS), with 2 S (out of Pr2S2) at 0.20 Å, S (out of 3 S) at 0.48 Å, 2 S (out of 3 S) at 1.01 Å, 2 Pr (out of Pr2S2) at 1.25 Å, P (out of PS) at 1.60 Å and P3S3 at 1.99 Å beneath it as cut"}, "method": {"name": "r²SCAN on a slab, with HSE06 for the band edges that are marked so", "program": "our DFT code", "known_error": "In our tests on ten faces, ionisation energies were on average 0.4 eV off in HSE06 and 0.8 in r²SCAN, and up to 1.1 and 1.7 too low (MgO), and seven faces' affinities 0.3 and 0.4 eV off on average, and up to 0.9 and 1.2; the surface energy is untested."}, "notes": ["The band edges are the crystal's own, and leave out the face's states in the gap.", "The cut isn't flat, but goes round some atoms.", "The cut breaks 8.0 Pr–S (2.93 to 3.08 Å) bonds per nm², for the two new faces together.", "The band edges leave out the 4f levels of Pr, which may really lie in the gap and set the ionisation energy or the affinity.", "The slab is bare and stoichiometric. A learned potential (PET-OMat) chose its cut and starting positions, from which r²SCAN relaxed it, with its middle held. A reconstruction may have been missed.", "The remaining notes are on the crystal's structure and ground state.", "Pr is calculated as trivalent, with its 4f electrons held in the core, so their moment and levels are left out. Its PAW file is pslibrary's, regenerated with an added f projector that was set by agreement with VASP.", "The gap in r²SCAN is usually too narrow, but the 4f levels that are left out, above all Pr's and Tb's, can really lie inside a wide gap, and make the real one narrower still."], "caution": "The crystal's structure or ground state is in some doubt; see the notes after the results.", "values": {"surface_energy_J_per_m2": 0.34, "ionisation_energy_eV": 6.71, "electron_affinity_eV": 4.03, "ionisation_energy_hse06_eV": 7.15, "electron_affinity_hse06_eV": 3.82, "gap_at_face_eV": 2.43, "filled_surface_states_above_valence_top_eV": 0.26, "tensile_surface_stress_averaged_over_directions_N_per_m": -0.1, "outer_atoms_move_out_from_slab_middle_A": {"S": -0.43}}, "structure": {"origin_choice": 2, "cell": {"a": 11.015, "c": 19.542}, "sites": [["Pr", "8a", 0, 0.25, 0.375], ["Pr", "8b", 0, 0.25, 0.125], ["P", "16e", 0.0374, 0, 0.25], ["S", "32g", 0.0671, 0.0017, 0.8362], ["S", "32g", 0.0936, 0.1131, 0.0017]], "relaxed_in": "r²SCAN", "starting_structure": "a measured one from the Crystallography Open Database", "slab": {"atoms": 240, "thickness_A": 19.6, "surface_cell": {"a": 12.5, "b": 24.63, "gamma": 78.6}}}, "ground_state": {"method": "r²SCAN", "program": "our DFT code", "energy_above_hull_meV_per_atom": 0, "magnetic_order_without_4f_moments": "none"}, "notes_on_the_results": {"notes": ["The remaining notes are on the crystal's structure and ground state.", "Learned potentials relaxed some other structures of this formula and put them higher, and DFT didn't calculate them, so one may still be lower."]}, "run_times": {"this_property": ["The learned potential PET-OMat, first guess at the structure, which DFT may not use (48 atoms): 8 s on 4 vCPUs (Intel Xeon).", "The learned potential PET-OMat, screening and relaxations of candidate slabs, 5 runs: from 12 s (at most 128 atoms) to 6.7 min (at most 200 atoms, 6 faces) on 16 vCPUs, summing to 19 min.", "Our DFT code, r²SCAN relaxation in a fixed cell, 6 runs (cell with vacuum): from 53 s (96 atoms, 4 k-points, 5 steps) to 4.7 min (240 atoms, 2 k-points, 6 steps) on 16 vCPUs (AMD EPYC), summing to 14 min.", "Our DFT code, r²SCAN single point, 10 runs: from 18 s (48 atoms, 14 k-points) to 2.0 min (240 atoms, 2 k-points, cell with vacuum) on 16 vCPUs (AMD EPYC), summing to 11 min.", "Our DFT code, r²SCAN single point, 2 runs (48 atoms): 17 s (12 k-points) and 38 s (16 k-points) on 4 vCPUs (AMD EPYC).", "Our DFT code, r²SCAN single point with band energies, 3 runs (cell with vacuum): from 3.0 min (144 atoms, 4 k-points, bands at 14 k-points) to 7.9 min (240 atoms, 2 k-points, bands at 10 k-points) on 16 vCPUs (AMD EPYC), summing to 17 min.", "Our DFT code, r²SCAN single point with band energies (48 atoms, 2×2×2 k-mesh, bands at 1 k-point): 24 s on 4 vCPUs (AMD EPYC).", "Our DFT code, HSE06 single point with band energies (48 atoms, 9 k-points, bands at 3 k-points): 6.1 min on 32 vCPUs (AMD EPYC).", "Our DFT code, HSE06 single point, 2 runs (cell with vacuum): 42 min (144 atoms, 1 k-point) and 50 min (96 atoms, 2 k-points) on 32 vCPUs (AMD EPYC).", "Together these used 69 vCPU-hours.", "These runs were for 3 cuts of its faces together."]}}